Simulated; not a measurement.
{"formula": "NaSi3BO8", "space_group": "P-1", "property": "band gap", "method": {"name": "HSE06, without phonons or spin–orbit coupling, but for the values that name the coupling", "program": "dft"}, "notes": ["Coordinates of k are in the reciprocal axes of the conventional cell."], "values": {"band_gap_eV": 7.17, "gap_type": "indirect", "valence_top_at": "zone-boundary point k = (0.5, −0.5, 0)", "conduction_bottom_at": "Γ", "least_direct_gap_eV": 7.28, "least_direct_gap_at": "Γ", "band_gap_with_spin_orbit_eV": 7.17}, "structure": {"cell": {"a": 6.818, "b": 7.194, "c": 7.441, "alpha": 115.37, "beta": 100.68, "gamma": 107.03}, "sites": [["Na", "2i", 0.1322, 0.2629, 0.2483], ["Si", "2i", 0.2096, 0.8161, 0.1964], ["Si", "2i", 0.3192, 0.8028, 0.6009], ["Si", "2i", 0.3541, 0.5471, 0.8192], ["B", "2i", 0.2216, 0.173, 0.8523], ["O", "2i", 0.0035, 0.143, 0.8722], ["O", "2i", 0.2035, 0.7085, 0.3491], ["O", "2i", 0.2119, 0.9427, 0.7492], ["O", "2i", 0.2349, 0.6506, 0.982], ["O", "2i", 0.2721, 0.2801, 0.7303], ["O", "2i", 0.2748, 0.571, 0.6101], ["O", "2i", 0.3827, 0.3103, 0.0735], ["O", "2i", 0.4181, 0.0619, 0.3256]], "relaxed_in": "r²SCAN", "starting_structure": "a measured one from the Crystallography Open Database"}, "ground_state": {"method": "r²SCAN", "program": "dft", "energy_above_hull_meV_per_atom": 0, "band_gap_eV": 6.0, "magnetic_order": "none"}, "notes_on_the_results": {"notes": ["Spin–orbit coupling doesn't change the gap in r²SCAN on this structure, and so is taken not to change HSE06's."], "on_the_method": {"known_error": "In our tests on 19 crystals other than halides to which it gave over 6 eV, HSE06 missed the measured gap, mostly an edge of absorption, by 0.65 eV on average, and was usually too narrow."}}, "run_times": {"this_property": ["HSE06 single point with band energies (26 atoms, 3×3×3 k-mesh, bands at 7 k-points): 22 s on 16 vCPUs (AMD EPYC).", "r²SCAN+SOC single point with band energies (26 atoms, 36 k-points, with a search for the band edges over many further k-points): 22 s on 16 vCPUs (AMD EPYC).", "Together these used 12 vCPU-minutes.", "Of these, the runs added for a study of the band edges with spin–orbit coupling (methods run: r²SCAN+SOC) used 5.9 vCPU-minutes.", "A calculation may also rest on runs that weren't added for it."]}}